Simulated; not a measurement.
{"formula": "Ta5Ga", "space_group": "Cmmm", "property": "plasma frequency and Fermi velocity", "method": {"name": "r²SCAN", "program": "The DFT code and BoltzTraP2 26.3.1", "known_error": "In our tests on 28 metals, its plasma frequencies missed the measured ones by 13% in the median and were mostly too high, most of all in the magnets Fe and FeSn, at 1.7 and 2.6 times the measured."}, "notes": ["BoltzTraP2 interpolated the bands from 822 irreducible k-points. The sums over the Fermi surface are at 300 K, without spin–orbit coupling. The plasma frequency is Drude's, unscreened. All electrons are taken to have one mean free path λ, which isn't calculated. Correlations that make electrons heavier are left out."], "structure": {"cell": {"a": 4.498, "b": 13.545, "c": 3.444}, "sites": [["Ta", "2a", 0, 0, 0], ["Ta", "4i", 0, 0.3327, 0], ["Ta", "4j", 0, 0.162, 0.5], ["Ga", "2c", 0.5, 0, 0.5]], "relaxed_in": "r²SCAN", "starting_structure": "a calculated one from the Alexandria database"}, "values": {"plasma_frequency_eV": 4.28, "rms_fermi_velocity_1e5_m_per_s": 3.65, "resistivity_times_mean_free_path_1e-16_ohm_m2": 10.7, "lowest_plasma_frequency_eV": 3.47, "highest_plasma_frequency_eV": 5.32, "resistivity_times_mean_free_path_along_best_axis_1e-16_ohm_m2": 6.96, "resistivity_times_mean_free_path_along_worst_axis_1e-16_ohm_m2": 16.3}, "ground_state": {"method": "r²SCAN", "program": "dft", "energy_above_hull_meV_per_atom": 74, "magnetic_order": "none"}, "notes_on_the_results": {"notes": ["The plasma frequency is 5.32 eV along c, 3.83 along b and 3.47 along a, with a root mean square of 4.28. On their own k-mesh, these sums have 0.92 states per eV and atom at the Fermi level.", "The resistivity times λ is 6.96 × 10⁻¹⁶ Ω m² along c, 13.2 along b and 16.3 along a, with a harmonic mean of 10.7."]}, "run_times": {"this_property": ["r²SCAN single point with band energies (6 atoms, 384 k-points, bands at 132 k-points): 9 s on 4 vCPUs (AMD EPYC).", "r²SCAN single point with band energies, 4 runs (6 atoms, 384 k-points): from 6 s (bands at 318 k-points) to 11 s (bands at 822 k-points) on 16 vCPUs, summing to 34 s.", "BoltzTraP2, band interpolation and Boltzmann transport, 3 runs (6 atoms, 6 bands): from 5 s (132 irreducible k-points) to 9 s (822 irreducible k-points) on 4 vCPUs (AMD EPYC), summing to 20 s.", "Together these used 11 vCPU-minutes."]}}